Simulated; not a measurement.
{"formula": "ZnS", "space_group": "P3m1", "property": "electric field gradients and quadrupole couplings", "method": {"name": "r²SCAN", "program": "dft", "known_error": "In our tests on 74 crystals, 83 quadrupole couplings of various elements lay typically 10% from the measured ones, and within 25% four times in five, though small ones can be far off."}, "notes": ["The gradients are for atoms at rest. Vzz is the tensor's principal value of largest size. A coupling is the size of eQVzz/h, for the isotope's tabulated quadrupole moment Q (Stone, IAEA, INDC(NDS)-0833, 2021). A site's number counts its element's sites in the structure's order.", "The remaining notes are on the crystal's structure and ground state.", "The gap in r²SCAN is typically 20 to 30% too narrow, by our tests."], "values": {"sites": {"Zn1": {"Vzz_1e21_V_per_m2": 0.025, "asymmetry": 0.0, "Vzz_axis": "along c (towards a neighbouring S)", "isotope": "67Zn", "quadrupole_coupling_size_MHz": 0.075, "highest_NQR_line_MHz": 0.023}, "Zn2": {"Vzz_1e21_V_per_m2": -0.046, "asymmetry": 0.0, "Vzz_axis": "along c (towards a neighbouring S)", "isotope": "67Zn", "quadrupole_coupling_size_MHz": 0.135, "highest_NQR_line_MHz": 0.041}, "Zn3": {"Vzz_1e21_V_per_m2": 0.01, "asymmetry": 0.0, "Vzz_axis": "along c (towards a neighbouring S)", "isotope": "67Zn", "quadrupole_coupling_size_MHz": 0.03, "highest_NQR_line_MHz": 0.009}, "Zn4": {"Vzz_1e21_V_per_m2": -0.052, "asymmetry": 0.0, "Vzz_axis": "along c (towards a neighbouring S)", "isotope": "67Zn", "quadrupole_coupling_size_MHz": 0.154, "highest_NQR_line_MHz": 0.046}, "Zn5": {"Vzz_1e21_V_per_m2": 0.038, "asymmetry": 0.0, "Vzz_axis": "along c (towards a neighbouring S)", "isotope": "67Zn", "quadrupole_coupling_size_MHz": 0.111, "highest_NQR_line_MHz": 0.033}, "Zn6": {"Vzz_1e21_V_per_m2": 0.01, "asymmetry": 0.0, "Vzz_axis": "along c (towards a neighbouring S)", "isotope": "67Zn", "quadrupole_coupling_size_MHz": 0.029, "highest_NQR_line_MHz": 0.009}, "Zn7": {"Vzz_1e21_V_per_m2": 0.01, "asymmetry": 0.0, "Vzz_axis": "along c (towards a neighbouring S)", "isotope": "67Zn", "quadrupole_coupling_size_MHz": 0.03, "highest_NQR_line_MHz": 0.009}, "Zn8": {"Vzz_1e21_V_per_m2": 0.009, "asymmetry": 0.0, "Vzz_axis": "along c (towards a neighbouring S)", "isotope": "67Zn", "quadrupole_coupling_size_MHz": 0.027, "highest_NQR_line_MHz": 0.008}, "S1": {"Vzz_1e21_V_per_m2": 0.072, "asymmetry": 0.0, "isotope": "33S", "quadrupole_coupling_size_MHz": 0.121, "highest_NQR_line_MHz": 0.061}, "S2": {"Vzz_1e21_V_per_m2": 0.21, "asymmetry": 0.0, "isotope": "33S", "quadrupole_coupling_size_MHz": 0.35, "highest_NQR_line_MHz": 0.175}, "S3": {"Vzz_1e21_V_per_m2": 0.0}, "S4": {"Vzz_1e21_V_per_m2": 0.27, "asymmetry": 0.0, "isotope": "33S", "quadrupole_coupling_size_MHz": 0.461, "highest_NQR_line_MHz": 0.23}, "S5": {"Vzz_1e21_V_per_m2": 0.009, "asymmetry": 0.0, "isotope": "33S", "quadrupole_coupling_size_MHz": 0.015, "highest_NQR_line_MHz": 0.007}, "S6": {"Vzz_1e21_V_per_m2": 0.0}, "S7": {"Vzz_1e21_V_per_m2": 0.0}, "S8": {"Vzz_1e21_V_per_m2": 0.0}}}, "structure": {"cell": {"a": 3.81, "c": 24.91}, "sites": [["Zn", "1a", 0, 0, 0], ["Zn", "1a", 0, 0, 0.2504], ["Zn", "1a", 0, 0, 0.6253], ["Zn", "1b", "1/3", "2/3", 0.1251], ["Zn", "1b", "1/3", "2/3", 0.3755], ["Zn", "1b", "1/3", "2/3", 0.7502], ["Zn", "1c", "2/3", "1/3", 0.5004], ["Zn", "1c", "2/3", "1/3", 0.8751], ["S", "1a", 0, 0, 0.0937], ["S", "1a", 0, 0, 0.3442], ["S", "1a", 0, 0, 0.719], ["S", "1b", "1/3", "2/3", 0.2189], ["S", "1b", "1/3", "2/3", 0.4691], ["S", "1b", "1/3", "2/3", 0.8439], ["S", "1c", "2/3", "1/3", 0.594], ["S", "1c", "2/3", "1/3", 0.9688]], "relaxed_in": "r²SCAN", "starting_structure": "a calculated one from the Materials Project"}, "ground_state": {"method": "r²SCAN", "program": "dft", "energy_above_hull_meV_per_atom": 0, "magnetic_order": "none"}, "notes_on_the_results": {"notes": ["At S3, S6, S7 and S8, Vzz is under 0.005 in size, and is counted as zero."]}, "run_times": {"this_property": ["r²SCAN single point with electric field gradients (16 atoms, 144 k-points): 21 s on 4 vCPUs (AMD EPYC)."]}}